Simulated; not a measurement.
{"title": "On bare bixbyite In₂O₃(111), TiCl₄ converts the oxide: one In atom leaves with Cl ligands, and the rest of the reagent stays", "sort": "conversion", "process": "A model of a step in thermal atomic layer etching. Materials and reagents are varied systematically, so this pair needn't be a known or workable etch.", "surface": "bare bixbyite In₂O₃(111). The reacting atom is one of the top In atoms, chosen for its low coordination. It starts with 5 O as neighbours.", "notation": "Each energy is that of its equation's right side less the left, so it's negative where energy is released. What isn't in square brackets is a gas.", "series": [{"series": "On oxides, TiCl₄ converts the oxide: a metal atom leaves with Cl ligands, and the rest of the reagent stays", "what_changes": "the surface", "here": "bare bixbyite In₂O₃(111)"}, {"series": "On the (111) face of a bixbyite oxide, TiCl₄ converts the oxide: a metal atom leaves with Cl ligands, and the rest of the reagent stays", "what_changes": "the compound", "here": "In₂O₃"}, {"series": "On bare bixbyite In₂O₃(111), a reagent converts the oxide: one In atom leaves with Cl ligands, and the rest of the reagent stays", "what_changes": "the reagent", "here": "TiCl₄"}, {"series": "On bare bixbyite In₂O₃(111), MCl₄ converts the oxide: one In atom leaves with Cl ligands, and the rest of the reagent stays", "what_changes": "the central atom M", "here": "Ti"}], "method": {"slab": "The slab was cut from the bulk crystal, with 3 trilayers, of which the lowest is held. Its back is bare and relaxed. For this record DFT relaxed all but the 40 held atoms of the slab's 120 (In₄₈O₇₂), in a periodic cell of 14.32 by 14.32 Å at 120° (1.78 nm²) that is 27.5 Å high.", "dft": "Plane-wave PAW DFT in our DFT code, with a cutoff of 570 eV (around which the plane waves fade out), the Γ point alone, Gaussian smearing of 0.02 eV and a dipole correction. Each gas is one molecule in a box, at the same cutoff. Structures were converged on r²SCAN+rVV10's own forces, to 0.03 eV/Å unless a doubt says otherwise, by our optimiser, in which a learned potential only chooses the next point. Each energy is then a single point with a search for lower electronic states, magnetic ones included. The values in HSE06-D3(BJ), rev-vdW-DF2, RPBE and ωB97M-V are such single points on r²SCAN+rVV10's structures, and not those methods' own minima or saddles. RPBE has no dispersion term, so can put a state that dispersion binds, as it does a large adsorbed molecule, far too high.", "search": "Each changed surface was searched with the potential PET-MAD-S 1.6, learned from r²SCAN without spin, with D3(BJ) added, in 432 relaxations from random starts, short hot dynamics, ligands placed anew and hops of anions. Only forms in which every ligand is whole and bonded to some metal atom or the new centre, and no other metal atom has moved by over 1.6 Å, were counted. Those counts include a deeper search, from new starts and with more moves of anions, for the surface with 1 Ti in place of its In atom, and 1 Cl adsorbed. Molecules' shapes and spins were searched with the learned potential OrbMol-v2. DFT relaxed the lowest one or few of each, and its own lowest is given. A lower form may exist."}, "known_errors": ["This sort of step hasn't been checked against measurements on surfaces.", "A search with twice the effort and another seed led DFT to a form of one of the changed surfaces over 0.1 eV lower in 11 of 46 repeated cases (by up to 1.33 eV). Those repeats were made without any deeper search. On halides, slabs with 1.5 to 2.1 times the atoms changed 12 cases' energies by 0.076 eV on average (2.1% of their mean size), and by at most 0.22. VASP, on the same structures and where it found the same total moments, changed 26 cases' energies by 0.035 eV on average (1.3% of their mean size), and by at most 0.18. A finer k-mesh changed 24 cases' energies by 0.007 eV on average (0.2% of their mean size), and by at most 0.08.", "With two or more ligands on the atom, one search alone can miss a far lower form. ", "Molecules and crystals passed our check of the changes between like cases, against measured or tabulated enthalpies, which include the vibrations that these energies lack. r²SCAN+rVV10's mean errors, with their shares of the enthalpies' mean size, were 0.17 eV (5%) for 19 sublimations of halides, 0.10 eV (9%) for 13 gaseous dimers and adducts, 0.31 eV (33%) for 9 gas reactions that each exchange two to four F for Cl (half of it from InF₃ alone) and 0.33 eV (35%) for 4 reactions that form gaseous acetylacetonates. In the first two groups its values mostly lie above the enthalpies. On r²SCAN+rVV10's structures the four shares were 4, 8, 50 and 52% in HSE06-D3(BJ); 11, 10, 39 and 46% in rev-vdW-DF2; 43, 42, 41 and 53% in RPBE; 4, 5, 35 and 24% in ωB97M-V.", "Energies are electronic ones, extrapolated to no smearing, with no zero-point, thermal or entropy terms and no spin–orbit coupling. They hold for this slab and coverage, and the slab's size wasn't varied for this case.", "These are differences between minima. No barrier was calculated, nor any decomposition of the ligands, and each gas is the one written molecule, though some would condense or form larger ones.", "A conversion counts from the free reagent and the bare surface, so it includes the binding of all that stays. The merely adsorbed reagent may lie far lower, so a negative value doesn't show that the oxide is etched."], "values": [{"quantity": "energy of the conversion", "definition": "[the starting surface] + TiCl₄ → [the surface with 1 Ti in place of its In atom, and 1 Cl adsorbed] + InCl₃", "eV": {"r²SCAN+rVV10": -1.81, "HSE06-D3(BJ)": -2.07, "rev-vdW-DF2": -1.74, "RPBE": -1.64, "ωB97M-V": -2.12}, "agreement": "The 4 methods with dispersion agree on the sign, and span 0.38 eV, or 21% of r²SCAN+rVV10's value. RPBE, without dispersion, has the same sign as r²SCAN+rVV10."}], "states": {"about": "All of these are r²SCAN+rVV10's, unless a key names another method. An atom's number is its place in the cell, and a bonded neighbour is any atom within about 1.3 times the sum of the covalent radii. A slab's gap and edges are those of the whole thin slab at its k-points, surface states and underside included, so they aren't the material's own. Where a molecule has no bound empty level, its LUMO is a state of its box. The dipole is the whole cell's, and is positive where its positive end is on top. Numbers differ from state to state. Positions are those of the reacting atom, its ligands and their bonded neighbours, or of the atoms around a vacancy, with the vacuum along +z.", "each": [{"state": "the starting surface", "formula": "In₄₈O₇₂", "bonded_neighbours_Å": {"In107": "O116 2.10, O78 2.13, O109 2.13, O110 2.15, O89 2.30"}, "bonds_that_tie_it_to_the_surface_Å": {"In107": [2.1, 2.13, 2.13, 2.15, 2.3]}, "bader_charges_e": {"In107": 1.91}, "gap_eV": {"r²SCAN+rVV10": 1.42, "HSE06-D3(BJ)": 2.39}, "band_edges_from_the_vacuum_eV": {"r²SCAN+rVV10": {"highest_filled": -6.51, "lowest_empty": -5.09}, "HSE06-D3(BJ)": {"highest_filled": -7.19, "lowest_empty": -4.8}}, "dipole_e_Å": 0.0, "positions_Å": "O78 5.51 3.12 10.99; O89 3.23 4.23 12.35; In107 5.17 3.21 13.09; O109 6.97 2.15 13.48; O110 5.53 5.29 13.48; O116 3.66 1.83 13.58"}, {"state": "TiCl₄", "formula": "TiCl₄", "bonded_neighbours_Å": {"Ti1": "Cl3 2.17, Cl4 2.17, Cl5 2.17, Cl2 2.17"}, "bader_charges_e": {"Ti1": 2.03, "Cl5": -0.51}}, {"state": "the surface with 1 Ti in place of its In atom, and 1 Cl adsorbed", "formula": "In₄₇TiO₇₂Cl", "other_starts_relaxed_by_dft_lie_higher_by_eV": [0.1, 0.14, 0.25], "bonded_neighbours_Å": {"Ti120": "O115 1.84, O78 1.88, O108 1.92, O109 1.93, O89 2.23"}, "bonds_that_tie_it_to_the_surface_Å": {"Ti120": [1.84, 1.88, 1.92, 1.93, 2.23]}, "ligands'_bonds_to_metal_atoms_Å": ["Cl: Cl121–In102 2.62, Cl121–In105 2.69"], "bader_charges_e": {"Ti120": 2.29, "Cl121": -0.66}, "gap_eV": {"r²SCAN+rVV10": 1.4, "HSE06-D3(BJ)": 2.39}, "band_edges_from_the_vacuum_eV": {"r²SCAN+rVV10": {"highest_filled": -6.66, "lowest_empty": -5.26}, "HSE06-D3(BJ)": {"highest_filled": -7.37, "lowest_empty": -4.98}}, "dipole_e_Å": -0.25, "positions_Å": "O78 5.57 3.07 11.05; O89 3.34 4.10 12.17; In102 3.55 6.11 12.94; In105 1.84 2.87 13.10; O108 6.86 2.25 13.35; O109 5.53 5.02 13.35; O115 3.97 1.95 13.41; Ti120 5.24 3.18 12.89; Cl121 2.14 4.92 14.81"}, {"state": "InCl₃", "formula": "InCl₃", "bonded_neighbours_Å": {"In1": "Cl2 2.30, Cl3 2.30, Cl4 2.30"}, "bader_charges_e": {"In1": 1.62, "Cl2": -0.54, "Cl3": -0.54, "Cl4": -0.54}, "homo_lumo_gap_eV": {"r²SCAN+rVV10": 4.79, "HSE06-D3(BJ)": 5.73}, "positions_Å": "In1 7.91 8.01 7.95; Cl2 7.73 6.33 9.51; Cl3 6.33 9.67 7.86; Cl4 9.68 8.03 6.49"}]}, "run_times": ["r²SCAN+rVV10 relaxation in our DFT code, with the learned potential PET-MAD choosing the steps, 5 runs (120 to 121 atoms): 43 to 124 s each on 16 vCPUs (AMD EPYC).", "r²SCAN+rVV10 single point in our DFT code, with a search for lower electronic states, 5 runs (120 to 121 atoms): 70 to 191 s each on 16 vCPUs (AMD EPYC).", "search for low forms with the learned potential PET-MAD and D3(BJ), 3 runs (121 to 122 atoms): 1,758 to 1,962 s each on 16 vCPUs (AMD EPYC, Intel Xeon).", "search for low forms with the learned potential PET-MAD and D3(BJ), 2 runs (120 to 122 atoms): 1,525 to 2,192 s each on 32 vCPUs (AMD EPYC).", "rev-vdW-DF2 single point in our DFT code, with a search for lower electronic states, 2 runs (120 to 121 atoms): 56 to 106 s each on 16 vCPUs (AMD EPYC).", "RPBE single point in our DFT code, with a search for lower electronic states, 2 runs (120 to 121 atoms): 35 to 96 s each on 16 vCPUs (AMD EPYC, Intel Xeon).", "HSE06-D3(BJ) single point in our DFT code, with a search for lower electronic states (120 atoms): 15 s on one H100.", "ωB97M-V single point in our DFT code, with a search for lower electronic states (120 atoms): 31 s on one H200.", "search for a molecule's low forms with the learned potential OrbMol-v2, 2 runs (4 to 5 atoms): 12 to 16 s each on 8 vCPUs (AMD EPYC).", "r²SCAN+rVV10 relaxation of a molecule in our DFT code, with the learned potential OrbMol-v2 choosing the steps, 2 runs (4 to 5 atoms): 15 to 16 s each on 16 vCPUs (AMD EPYC).", "r²SCAN+rVV10 single point of a molecule in our DFT code, with a search for lower electronic states, 2 runs (4 to 5 atoms): 28 to 44 s each on 8 vCPUs (AMD EPYC).", "rev-vdW-DF2 single point of a molecule in our DFT code, with a search for lower electronic states, 2 runs (4 to 5 atoms): 21 to 27 s each on 8 vCPUs (AMD EPYC).", "RPBE single point of a molecule in our DFT code, with a search for lower electronic states, 2 runs (4 to 5 atoms): 10 to 11 s each on 8 vCPUs (AMD EPYC).", "HSE06-D3(BJ) single point of a molecule in our DFT code, with a search for lower electronic states (5 atoms): 10 s on one H100.", "ωB97M-V single point of a molecule in our DFT code, with a search for lower electronic states (5 atoms): 16 s on one H200.", "HSE06-D3(BJ) single point in our DFT code, with a search for lower electronic states (121 atoms): 16 s on one H200.", "ωB97M-V single point in our DFT code, with a search for lower electronic states (121 atoms): 40 s on one H100.", "HSE06-D3(BJ) single point of a molecule in our DFT code, with a search for lower electronic states (4 atoms): 27 s on 8 vCPUs (AMD EPYC).", "ωB97M-V single point of a molecule in our DFT code, with a search for lower electronic states (4 atoms): 55 s on 8 vCPUs (AMD EPYC)."]}